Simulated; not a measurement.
{"formula": "Ni21Ge2B6", "space_group": "Fm-3m", "property": "pair of antisites", "of": {"defect": "Ge and Ni on each other's sites", "charge": 0}, "method": {"name": "r²SCAN supercell, relaxed in a fixed cell", "program": "dft", "known_error": "It wasn't checked against measurement; in our tests larger cells changed it by up to 0.52 eV, and may change it by more where the two atoms aren't neighbours or leave their sites."}, "notes": ["Two nearby atoms of unlike elements, from among B, Ge and Ni, were exchanged in a ferromagnetic supercell of 116 atoms that repeats every 10.4 Å, and all atoms were relaxed in the fixed cell.", "An element's sites are numbered in the order in which the structure lists them.", "The remaining notes are on the crystal's structure and ground state.", "r²SCAN can give a metal moments that are too large, or that the real one lacks, and can choose the wrong order."], "values": {"energy_to_exchange_two_nearby_atoms_eV": 1.2}, "structure": {"cell": {"a": 10.373}, "sites": [["Ni", "4a", 0, 0, 0], ["Ni", "32f", 0.3809, 0.3809, 0.3809], ["Ni", "48h", 0, 0.1683, 0.1683], ["Ge", "8c", 0.25, 0.25, 0.25], ["B", "24e", 0.2736, 0, 0]], "relaxed_in": "r²SCAN", "starting_structure": "a calculated one from the Materials Project"}, "ground_state": {"method": "r²SCAN", "program": "dft", "energy_above_hull_meV_per_atom": 0, "magnetic_order": "ferromagnetic"}, "notes_on_the_results": {"notes": ["The cheapest pair that stays exchanged is Ge–Ni1 (4.49 Å), whose exchange takes 1.20 eV.", "The mean distance to the atoms that were nearest to each site goes from 2.35 to 2.38 Å with Ni on Ge's site (4 Ni) and from 2.47 to 2.48 Å with Ge on Ni1's site (12 Ni).", "The exchanged atoms' moments: Ni +1.0 μB, against +0.6 on its own site. Each is counted in a sphere whose size follows the atom's shortest bond, so part of a change can come from that. It changes the crystal's net moment by −0.47 μB.", "A learned potential (PET-OMat) gave DFT its first guesses, and found no other low minimum by pushing the atoms around this pair, leaving aside any in which it goes back. Also relaxed: Ge–Ni3 (2.86 Å), 0.53 eV higher; Ge–Ni2 (2.35 Å), 0.82 eV higher. That comparison is only on the relaxation's coarser k-points. B–Ni2 (2.07 Å), B–Ni2 (3.99 Å) and B–Ni2 (4.44 Å) don't count, since on relaxing one of the two atoms goes back to its own site, or to another site of its element, or a like atom takes the site that it left. Further pairs were relaxed only with that potential, which puts B–Ge (3.68 Å), B–Ni3 (2.06 Å) and B–Ni1 (2.84 Å) higher, though it can misrank them."]}, "run_times": {"this_property": ["Choice of a supercell, 2 runs: 1 to 2 s each on 16 vCPUs (AMD EPYC).", "The learned potential PET-OMat, relaxations of a supercell with an antisite pair, 2 runs (116 atoms): 52 s (7 defect positions) and 3.0 min (2 defect positions) on 16 vCPUs (AMD EPYC).", "r²SCAN relaxation in a fixed cell, 8 runs (116 atoms, 3×3×3 k-mesh, spin-polarised): from 2.4 min (4 steps) to 20 min (11 steps) on 16 vCPUs, summing to 65 min.", "r²SCAN single point, 14 runs (spin-polarised): from 26 s (29 atoms, 8×8×8 k-mesh) to 12 min (116 atoms, 3×3×3 k-mesh) on 16 vCPUs, summing to 77 min.", "r²SCAN single point (29 atoms, 108 k-points, spin-polarised): 58 s on 4 vCPUs (Intel Xeon).", "Together these used 39 vCPU-hours.", "Its runs, timed or not, include those on the perfect crystal."]}}